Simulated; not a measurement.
{"formula": "Mg2Pd2Sn", "space_group": "P4/mbm", "property": "relaxed structure and formation energy", "method": {"name": "r²SCAN", "program": "dft", "known_error": "On alloys and other crystals with few anions or none in our tests, it missed measured formation enthalpies by 0.05 eV per atom and volumes by 1.5% on average. Its competing phases and elements may have used any of our builds. Put on one zero, their energies agreed within 0.13 meV per atom in nine of ten, but about one magnetic run in fifty ended in another state."}, "notes": ["The values with spin–orbit coupling rest on a further run, with no atom moved. All the others leave it out.", "The hull is built from a list of measured and predicted phases of these elements, in the same method. Most of those were relaxed by a learned potential and then loosely by DFT, which in a few left the potential's cell as it was.", "In our tests the cohesive energies of 22 transition metals missed by 0.4 eV per atom on average, and a compound carries its elements' errors in proportion.", "The states at the Fermi level are averaged over about 0.1 eV.", "The formation energy is relative to hcp Mg, fcc Pd (ferromagnetic in r²SCAN, unlike the real metal; the moments lower that metal by about 10 meV per Pd atom) and grey Sn.", "Our list of phases has no other structure of this formula, so none was compared.", "r²SCAN puts grey tin, the reference for Sn, about 0.1 eV per atom too far below white tin, the metal (against the real difference in Mehl et al., arXiv:2010.07168). So a metal's formation energy can be about 0.1 eV too high for each Sn atom, as our fit to measured intermetallics also finds, with a wide scatter. That changes its energy above the hull only where elemental Sn is a competing phase."], "structure": {"cell": {"a": 7.309, "c": 3.345}, "sites": [["Mg", "4g", 0.1521, 0.6521, 0], ["Pd", "4h", 0.3567, 0.8567, 0.5], ["Sn", "2b", 0, 0, 0.5]], "relaxed_in": "r²SCAN", "before_relaxation": {"source": "a calculated one from the Alexandria database", "space_group": "P4/mbm", "cell": {"a": 7.467, "c": 3.275}, "sites": [["Mg", "4g", 0.1505, 0.6505, 0], ["Pd", "4h", 0.3559, 0.8559, 0.5], ["Sn", "2b", 0, 0, 0.5]]}}, "values": {"formation_energy_eV_per_atom": -0.555, "energy_above_hull_meV_per_atom": 64, "cohesive_energy_eV_per_atom": 3.53, "band_gap_eV": 0.0, "states_at_fermi_level_per_eV_per_atom": 0.31, "unenhanced_sommerfeld_coefficient_mJ_per_K2_per_mol_of_atoms": 0.74, "density_g_per_cm3": 7.06, "volume_Å3_per_atom": 17.87, "magnetic_order": "none", "formation_energy_with_spin_orbit_eV_per_atom": -0.551, "band_gap_with_spin_orbit_eV": 0.0, "states_at_fermi_level_with_spin_orbit_per_eV_per_atom": 0.31, "dimensions_of_bonding": 3, "is_polar": false, "nearest_neighbours_Å": {"Mg–Pd": 2.7, "Pd–Sn": 2.81}, "neighbours": {"Mg": "6 Pd (2 at 2.70 and 4 at 2.73 Å), 1 Mg at 3.14 Å and 4 Sn at 3.24 Å", "Pd": "6 Mg (2 at 2.70 and 4 at 2.73 Å), 2 Sn at 2.81 Å and 1 Pd at 2.96 Å", "Sn": "4 Pd at 2.81 Å, 8 Mg at 3.24 Å and 2 Sn at 3.35 Å"}, "lowest_mixture_of_other_formulas": [{"formula": "Mg2Pd3Sn2", "space_group": "R3m", "share_of_atoms": 0.56, "formation_energy_eV_per_atom": -0.64, "structure_is_from": "OQMD"}, {"formula": "MgPd", "space_group": "Pm-3m", "share_of_atoms": 0.32, "formation_energy_eV_per_atom": -0.717, "structure_is_from": "the Materials Project"}, {"formula": "Mg2Sn", "space_group": "Fm-3m", "share_of_atoms": 0.12, "formation_energy_eV_per_atom": -0.26, "structure_is_from": "the Materials Project"}], "energy_above_that_mixture_meV_per_atom": 64}, "notes_on_the_results": {"notes": ["DFT reaches this structure both by itself and after a learned potential has taken the relaxation's first steps. No distortion of lower symmetry was looked for, except any that an order of spins or orbitals brings, so the crystal may be unstable against one.", "The relaxed crystal is itself among the listed phases, one from Alexandria.", "No lower state came from starting with parallel spins."]}, "run_times": {"relaxation_and_ground_state": ["The learned potential PET-MAD, first guess at the structure, which DFT may not use (10 atoms): 9 s on 4 vCPUs (AMD EPYC).", "r²SCAN single point, 6 runs (10 atoms): from 10 s (192 k-points, light settings) to 19 s (500 k-points) on 4 vCPUs (AMD EPYC), summing to 85 s.", "r²SCAN relaxation, 2 runs (10 atoms, 6 steps): 8 s (275 k-points) and 12 s (500 k-points) on 16 vCPUs (AMD EPYC).", "r²SCAN relaxation (10 atoms, 80 k-points, 4 steps): 12 s on 4 vCPUs (AMD EPYC).", "r²SCAN single point with band energies (10 atoms, 252 k-points, bands at 148 k-points): 9 s on 16 vCPUs (AMD EPYC).", "r²SCAN single point with density of states (10 atoms, 108 k-points, 864-point k-mesh for the density of states): 19 s on 4 vCPUs (AMD EPYC).", "r²SCAN+SOC single point with density of states (10 atoms, 108 k-points, 864-point k-mesh for the density of states): 16 s on 16 vCPUs (AMD EPYC).", "Together these used 20 vCPU-minutes."]}}